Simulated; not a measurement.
{"material": "amorphous Al₆₇Si₂₇Zr₆ oxide", "nominal_atomic_percent": {"Al": 25.14, "O": 62.48, "Si": 10.13, "Zr": 2.25}, "how_its_cells_were_made": "The learned potential PET-MAD-S 1.6 cooled 6 melts of about 99 atoms (starting temperature 3500 to 4100 K) at 78 to 90 K/ps, with its pressure corrected to DFT's, to 45% of their starting temperature, and then to 300 K in a few ps. VASP, in r²SCAN+rVV10 without spin, then relaxed each glass's atoms and volume at 0 K. Springs kept the hot anions from pairing. So fast a quench leaves more disorder than a real glass has, and the composition may really crystallise or unmix.", "cell": "Number 5 of 6. One cell's values scatter about the glass's.", "atoms_in_the_cell": {"Al": 24, "O": 60, "Si": 10, "Zr": 2}, "structure": {"method": "A learned potential's quench, last relaxed in r²SCAN+rVV10 by our DFT code.", "cubic_cell_side_angstrom": 10.279, "positions_angstrom": {"Al": [[0.08, 3.73, 0.96], [8.87, 3.18, 5.97], [7.03, 7.66, 9.09], [6.58, 10.1, 5.14], [7.32, 4.68, 0.2], [3.65, 0.49, 2.27], [6.8, 7.12, 4.32], [6.26, 3.6, 7.79], [8.71, 9.09, 3.08], [0.24, 6.47, 2.98], [5.05, 2.24, 10.12], [2.84, 3.2, 2.34], [5.44, 3.87, 2.17], [8.57, 9.02, 7.3], [5.7, 0.19, 8.27], [2.98, 1.69, 4.99], [4.16, 5.9, 8.77], [2.05, 9.63, 5.14], [8.67, 1.87, 2.8], [2.07, 6.64, 6.19], [3.47, 4.01, 6.51], [2.83, 5.6, 1.01], [4.2, 8.51, 10.17], [9.23, 4.15, 8.71]], "O": [[5.79, 0.59, 10.27], [5.75, 3.81, 0.28], [7.27, 8.83, 4.13], [10.05, 1.99, 1.64], [7.62, 9.2, 1.57], [2.14, 0.77, 6.26], [9.73, 4.93, 2.45], [4.45, 2.24, 1.9], [9.01, 0.44, 3.71], [3.11, 0.21, 3.97], [3.37, 2.26, 9.67], [0.74, 0.63, 9.66], [2.88, 4.85, 9.57], [2.38, 2.87, 3.95], [3.13, 6.81, 7.67], [10.04, 1.84, 5.61], [0.37, 9.42, 4.78], [2.19, 1.37, 1.64], [7.45, 4.59, 8.62], [5.21, 9.96, 2.31], [8.52, 7.58, 6.16], [3.81, 6.81, 0.09], [7.2, 4.52, 2.05], [5.59, 7.17, 5.51], [5.72, 3.88, 3.92], [4.37, 2.6, 5.77], [8.1, 0.0, 6.02], [0.51, 9.59, 1.57], [8.9, 7.82, 8.71], [7.49, 6.55, 0.29], [4.72, 4.48, 7.7], [9.29, 7.58, 2.6], [6.23, 6.97, 2.65], [2.8, 8.17, 5.63], [7.09, 9.29, 8.29], [5.4, 9.99, 6.44], [8.55, 3.24, 3.97], [9.28, 2.68, 7.73], [10.19, 5.55, 9.25], [0.51, 6.92, 7.15], [5.91, 8.31, 0.24], [3.91, 4.74, 2.1], [1.6, 6.98, 1.84], [9.34, 4.85, 6.44], [6.97, 3.2, 6.17], [0.82, 3.15, 9.57], [5.64, 6.9, 8.33], [1.07, 7.92, 9.74], [10.08, 10.03, 7.17], [4.31, 9.37, 8.64], [8.82, 3.78, 0.16], [8.04, 5.82, 4.35], [1.66, 4.25, 1.47], [5.78, 2.0, 8.37], [2.21, 3.17, 7.52], [2.96, 9.17, 1.01], [2.71, 5.19, 5.6], [0.46, 6.48, 4.76], [6.27, 1.34, 4.4], [7.3, 1.49, 1.84]], "Si": [[8.29, 4.69, 3.23], [1.49, 8.4, 0.96], [2.38, 3.38, 9.15], [9.62, 0.28, 5.38], [0.07, 7.05, 8.78], [5.86, 2.75, 5.0], [0.81, 0.85, 0.97], [9.58, 6.38, 5.93], [6.45, 0.19, 1.44], [6.85, 7.64, 1.38]], "Zr": [[0.68, 1.47, 7.78], [4.57, 8.08, 6.85]]}}, "density": {"method": "The volume that VASP's r²SCAN+rVV10 gave after the learned potential's quench.", "known_error": "It was 4% from the measured density (root mean square) in 45 oxide glasses and dense films.", "g_per_cm3": 3.17}, "thermal_conductivity": {"method": "Calculated by the harmonic theory of Allen and Feldman, in r²SCAN+rVV10 without spin, by our plane-wave PAW DFT code. That relaxed the cell's atoms again at its volume, to 0.003 eV/Å, and found its force constants by perturbation theory, at 500 eV and Γ. They were interpolated to 4×4×4 wavevectors, with the long-ranged forces of the Born charges. A mode's diffusivity sums its couplings to the others by the heat flux, and we gave that sum's delta function a Gaussian's standard deviation of 1.6 meV, which is four spacings of the lower half of the modes. The modes have Bose–Einstein statistics, and the structure is frozen at every temperature. Anharmonicity, the long free paths of sound waves, any electrons' heat and a film's interfaces are left out.", "known_error": "It usually reads low, and it failed its check on films. For about 55 bulk oxide glasses at room temperature, it gave a median 0.8 of the measured value, and 0.65 to 1.1 for eight in ten. About a quarter of those were measured as diffusivities, which we multiplied by our own heat capacities. For 19 oxide and nitride films the median was 0.8 too, but that range was 0.5 to 1.6, and it predicted the changes between one laboratory's films no better than assuming none. In–Zn and In–Ga–Zn oxides read 0.45 to 0.75, and no oxide of Hf or Zr could be checked. Other temperatures are nearly unchecked, and the cold values can be much lower still, as Si₃N₄'s was at 100 K.", "at_300_k_w_per_m_k": 1.22, "along_x_y_and_z_at_300_k_w_per_m_k": [1.15, 1.31, 1.2], "by_temperature_w_per_m_k": {"100 K": 0.472, "150 K": 0.74, "200 K": 0.949, "250 K": 1.11, "300 K": 1.22, "400 K": 1.37, "500 K": 1.46, "600 K": 1.52}}, "dielectric_response": {"method": "Perturbation theory in r²SCAN+rVV10 by our DFT code, on a shifted 2×2×2 mesh, with the ions' part from the harmonic modes at Γ. One soft mode can dominate that part in a cell.", "known_error": "These weren't themselves checked against measurements. In 356 oxide cells both constants were a median 2% above those of a method in VASP, whose static constant erred by about 25% against measured oxides. That one was 1.6 to 1.8 times too high for five of nine films with much La or Zr, and only 0.4 to 0.6 of the four highest measured constants, those of Nb₂O₅, SrTa₂O₆, LaLuO₃ and a bismuth borate.", "electronic_dielectric_constant": 2.8, "static_dielectric_constant": 8.83, "mean_born_charges_e": {"Al": 2.83, "O": -1.82, "Si": 3.27, "Zr": 4.4}}, "run_times": ["r²SCAN+rVV10 relaxation, perturbation theory with a field and Allen–Feldman sums in our DFT code (96 atoms): 328 s on 16 vCPUs (AMD EPYC)."]}